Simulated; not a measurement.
{"formula": "CdAlSbTe", "space_group": "R3m", "property": "point defect", "of": {"defect": "Al vacancy"}, "method": {"name": "HSE06 supercell at one k-point, with the atoms held where r²SCAN+rVV10 left them after a search in PBEsol, and corrected for its size", "program": "VASP 6.6.1, with our DFT code for the band gap and the permittivities, and pydefect 0.10.1 for the correction", "known_error": "This sort of defect wasn't checked systematically, but donors' levels deeper than 0.1 eV were 0.3 eV from measured ones on average, and anion vacancies' 0.5 eV."}, "notes": ["Charges from +1 to −3 were calculated, in a supercell of 48 atoms whose images lie 11.8 Å apart. There, at one mean-value k-point, away from Γ, VASP relaxed 27 defect structures with PBEsol, and then, with r²SCAN+rVV10, the best at each charge that the defect held. A relaxation stops, often at its first step in the second functional, once it is predicted to gain under 4 meV more in the first or 8 meV in the second, and that gain is counted. One that runs out of steps may have up to 50 meV left. The size correction (after Kumagai and Oba) uses a static permittivity of 11.0 to 11.6 by axis.", "At a charge of −1 or above, the vacancy's holes can bond the anions around it in many ways. So further starting structures brought those anions together, or moved one towards the empty site. The most promising new structures, if any, were also relaxed in r²SCAN+rVV10, and count where it finds them clearly lower. A still lower one isn't ruled out.", "The remaining notes are on the crystal's structure and ground state.", "The gap in r²SCAN+rVV10 is typically 20 to 30% too narrow, by our tests.", "With spin–orbit coupling a gap in r²SCAN+rVV10 is usually too narrow, so it needn't be nearer the real one than the gap without."], "caution": "Some of these results are doubtful; see the notes after them.", "structure": {"cell": {"a": 4.44, "c": 22.177}, "sites": [["Cd", "3a", 0, 0, 0], ["Al", "3a", 0, 0, 0.4946], ["Sb", "3a", 0, 0, 0.1249], ["Te", "3a", 0, 0, 0.614]], "relaxed_in": "r²SCAN+rVV10", "starting_structure": "a calculated one from the Materials Project"}, "values": {"host_band_gap_eV": 1.78, "stable_charges": [1, -1, -2, -3], "further_charges_may_be_stable": true, "transition_levels": [{"charges": "+1/-1", "above_valence_band_eV": 0.71, "below_conduction_band_eV": 1.07}, {"charges": "-1/-2", "above_valence_band_eV": 0.72, "below_conduction_band_eV": 1.06}, {"charges": "-2/-3", "above_valence_band_eV": 1.14, "below_conduction_band_eV": 0.63}]}, "ground_state": {"method": "r²SCAN+rVV10", "program": "our DFT code", "energy_above_hull_meV_per_atom": 15, "magnetic_order": "none"}, "notes_on_the_results": {"notes": ["VASP then ran HSE06 on five of the defect's structures and on the perfect cell, with the atoms held. Those are the states that were stable in r²SCAN or might become so, and the hybrid hasn't tested any other charge. The valence-band top is the perfect cell's highest level, moved by r²SCAN's step from its k-point to the true top, and the gap of 1.8 eV is HSE06's by our DFT code. These values leave out spin–orbit coupling, which narrows the ground state's gap by 0.23 eV.", "A hybrid can put a charge's structures and spins in another order than r²SCAN+rVV10 does, and tends to favour bonds between anions. So any other one that r²SCAN+rVV10 had relaxed was to be repeated too, if by r²SCAN+rVV10's differences of energy it would come within 0.2 eV of being stable in HSE06, or within 0.8 eV where it has more such bonds than r²SCAN+rVV10's choice. That added two runs, at a charge of 0 and −1, but none of them changes the stable states.", "As the Fermi level rises through the gap, the defect's charge goes from +1 to −1, then −2, then −3. (+1/−1) lies 0.71 eV above the valence-band top and 1.07 eV below the conduction-band bottom. It takes more than one electron at once (negative U), and there the charge 0 lies 0.14 eV higher. (−1/−2) lies 0.72 eV above the valence-band top and 1.06 eV below the conduction-band bottom. (−2/−3) lies 1.14 eV above the valence-band top and 0.63 eV below the conduction-band bottom.", "Counting from the valence-band top, the study from r²SCAN+rVV10's energies, in the same gap, has (+1/−2) at 0.61 eV; (−2/−3) at 1.16 eV.", "At a charge of −3, its nearest Te (at first 2.65 Å away) moves about 0.2 Å inwards, and its 3 nearest Sb (at first 2.69 Å away) move about 0.25 Å inwards. At a charge of −2, with one unpaired electron and 54% of the atoms' spin on one Sb, its nearest Te (at first 2.65 Å away) moves about 0.2 Å inwards, and its 3 nearest Sb (at first 2.69 Å away) move by 0.1 to 0.3 Å inwards. At a charge of −1, with two unpaired electrons and 54% of the atoms' spin on two Sb and one Te, its nearest Te (at first 2.65 Å away) moves about 0.3 Å inwards, and its 3 nearest Sb (at first 2.69 Å away) move about 0.2 Å inwards. At a charge of +1, one Sb atom nearby moves 2.4 Å, into the empty site, and then has 1 Te at 2.87 Å, 2 Sb at 2.88 Å and 1 Cd at 3.45 Å.", "At a charge of −1 a carrier has a wide orbital, which in so small a cell gains up to 0.09 eV too much by exchange with itself, so it may be bound that much less.", "No charge more positive than +1 was calculated, though one was stable low in the gap for most such vacancies that we took further, so a level may be missing. Each charge's spin was chosen at a k-point that splits degenerate levels, and in PBEsol unless another came close there, so a higher one may be the true one. At a charge of +1 it has in effect become Sb on Al's site beside a vacancy of Sb. No barrier to that change was calculated, so a plain vacancy may persist, with other levels. Only the nearest neighbours are listed, so longer bonds may be left out.", "Separate calculations, on this crystal or similar ones, suggest that, at a charge of −2 or −3, the vacancy may have a lower structure than this search found, in which an atom of another element has left its own site for the empty one. So a level may be off by some tenths of an eV. The values and notes are for the structures that were found, which may persist behind a barrier that wasn't calculated."]}, "run_times": {"this_property": ["Our DFT code, r²SCAN single point, 2 runs (4 atoms): 2 s (75 k-points) and 7 s (338 k-points) on 4 vCPUs.", "Our DFT code, r²SCAN single point with band energies, 3 runs (4 atoms): from 3 s (75 k-points, bands at 3 k-points) to 14 s (196 k-points, bands at 4 k-points) on 4 vCPUs (AMD EPYC), summing to 23 s.", "Our DFT code, HSE06 single point with band energies (4 atoms, 75 k-points, bands at 1 k-point): 25 s on 16 vCPUs (AMD EPYC).", "Our DFT code, r²SCAN DFPT Γ-point phonons, permittivity and Born charges with their ground state (4 atoms, 108 k-points, 432-point k-mesh for the density and further k-points of its own for the field's response): 3.5 min on 4 vCPUs (Intel Xeon).", "pydefect, finite-size charge corrections, 35 runs: 2 to 3 s each on 4 vCPUs, summing to 73 s.", "Its runs, timed or not, include those on the perfect crystal, and the semilocal search for the defect's structures."]}}